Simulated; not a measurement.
{"material": "amorphous Si₇₅Mg₁₉Ca₆ oxide", "family": "silicate glasses and oxynitrides", "design": {"base": "Si", "second": "Mg", "second_percent": 19, "third": "Ca", "third_percent": 6, "fourth": null, "fourth_percent": 0, "nitrogen": 0}, "nominal_atomic_percent": {"Ca": 2.18, "Mg": 6.91, "O": 63.64, "Si": 27.27}, "method": "The learned potential PET-MAD-S 1.6 cooled 6 melts of about 99 atoms (starting temperature 3900 to 4400 K) at 86 to 96 K/ps, with its pressure corrected to DFT's, to 45% of their starting temperature, and then to 300 K in a few ps. r²SCAN+rVV10 then relaxed each glass's atoms and volume at 0 K. Springs kept the hot anions from pairing. So fast a quench leaves more disorder than a real glass has, and the composition may really crystallise or unmix. VASP then calculated the cells in r²SCAN+rVV10 at one k-point, without spin. A cell counts as relaxed if no force is over 0.15 eV/Å. A learned potential proposes how the ions follow a strain or a field, and directions in which it slides are pinned. That can leave one cell's modulus a fifth too high. The moduli are Voigt's averages, an upper bound. Neighbours are counted within 1.32 times the cation's usual distance to its three nearest anions, and their means are over the cations. The mean bond length averages each kind of bond's median. The formation energy is from the elements' crystals and molecules, whose runs had their own cutoff and k-meshes, with no correction. The electrons' responses are plain r²SCAN's. The spectrum is of independent electrons on a finer mesh, with the empty bands raised by HSE06's shift. Tauc's line is fitted where α is 30,000 to 200,000 per cm, and no gap is given where it ends well below the cells' lowest transitions. The index is at 633 nm, from ε∞ in a finite field, with that spectrum's dispersion.", "check_against_measurements": {"summary": "Against measurements on dense films and bulk glasses of oxides and oxynitrides, this method's mean error, and its root-mean-square error in a change, were: density 1% low and 5% (45 cases); Young's modulus 18% low and 21% (29 cases); index 1% high and 3% (34 cases); dielectric constant κ 3% low and 37% (76 cases); Tauc gap 13% low and 23% (31 cases, and 1 with no value). Over amorphous materials of all sorts, they were 1% high and 2% for 50 bond lengths, and 1% high and 13% for 53 coordination numbers. No formation energy or thermal conductivity was compared.", "properties": {"density": {"bar": "met", "least_change_taken_as_resolved": "12%"}, "Young's modulus": {"bar": "missed, with an error in a change of 21% (23% among films), against a bar of 11% and 64% for predicting no change", "least_change_taken_as_resolved": "26%"}, "refractive index": {"bar": "missed, with an error in a change of 4.1% among films, against a bar of 3.5% and 19% for predicting no change", "least_change_taken_as_resolved": "7%"}, "dielectric constant κ": {"bar": "missed, with an error in a change of 37% (45% among films), against a bar of 15% and 90% for predicting no change", "least_change_taken_as_resolved": "57%"}, "Tauc gap": {"bar": "missed, with an error in a change of 23%, against a bar of 9% and 39% for predicting no change", "least_change_taken_as_resolved": "26%"}, "mean bond length": {"bar": "missed, with an error in a change of 2.7% among films, against a bar of 2% and 22% for predicting no change", "least_change_taken_as_resolved": "4%"}, "mean coordination number": {"bar": "missed, with an error in a change of 13% (15% among films), against a bar of 10% and 69% for predicting no change", "least_change_taken_as_resolved": "17%"}}}, "density_g_per_cm3": {"mean": 2.449, "standard_error": 0.033, "cells": 6}, "youngs_modulus_gpa": {"mean": 68.01, "standard_error": 2.706, "cells": 6}, "refractive_index": {"mean": 1.525, "standard_error": 0.009, "cells": 4}, "static_dielectric_constant": {"mean": 5.357, "standard_error": 0.105, "cells": 4}, "tauc_gap_ev": {"mean": 6.602, "standard_error": 0.101, "cells": 4}, "mean_coordination": {"mean": 4.176, "standard_error": 0.021, "cells": 6}, "mean_bond_length_angstrom": {"mean": 1.763, "standard_error": 0.004, "cells": 6}, "formation_energy_ev_per_atom": {"mean": -2.985, "standard_error": 0.007, "cells": 6}, "reuss_lower_bound_on_youngs_modulus_gpa": 61.062, "neighbours": {"Ca": {"O": {"number": 5.692, "median_distance_angstrom": 2.408}}, "Mg": {"O": {"number": 4.366, "median_distance_angstrom": 2.005}}, "O": {"Ca": {"number": 0.196, "median_distance_angstrom": 2.408}, "Mg": {"number": 0.474, "median_distance_angstrom": 2.005}, "Si": {"number": 1.717, "median_distance_angstrom": 1.623}}, "Si": {"O": {"number": 4.006, "median_distance_angstrom": 1.623}}}, "spectrum": {"note": "Near and below the gap it includes the defect states that so fast a quench leaves.", "photon_energy_ev": [5.6, 6.1, 6.6, 7.1, 7.6, 8.1, 8.6, 9.1, 9.6], "epsilon_2": [0.004, 0.012, 0.039, 0.088, 0.161, 0.288, 0.483, 0.749, 1.017]}, "notes_on_the_results": {"remarks": ["HSE06's highest filled and lowest empty levels at Γ, which may be a defect's, lie 5.65, 5.76, 5.33, 5.56 eV apart in the cells. It puts the six levels on each side of the gap 1.15 eV further apart, on average, than r²SCAN does.", "Tauc's line is fitted to the cells' mean r²SCAN spectrum of independent electrons, raised by that much, where α is 30,000 to 200,000 cm⁻¹. α first reaches 10,000 cm⁻¹ at 6.80 eV and 100,000 cm⁻¹ at 8.50 eV.", "The cells' own indices are 1.537, 1.501, 1.539, 1.523, and those cells' mean density is 2.461 g/cm³."]}, "run_times": ["melt and quench on the learned potential PET-MAD-S 1.6 (with VASP's single points, to correct its pressure), 6 runs (99 atoms): 7,748 to 8,248 s each on 4 vCPUs (AMD EPYC).", "r²SCAN+rVV10 relaxation in VASP, 6 runs (99 atoms): 340 to 1,232 s each on 16 vCPUs (AMD EPYC).", "r²SCAN response to a field in VASP, 4 runs (99 atoms): 855 to 1,444 s each on 16 vCPUs (AMD EPYC, Intel Xeon).", "r²SCAN+rVV10 force constants in VASP, 4 runs (99 atoms): 600 to 1,283 s each on 16 vCPUs (AMD EPYC).", "r²SCAN+rVV10 elastic constants in VASP, 6 runs (99 atoms): 874 to 1,359 s each on 16 vCPUs (AMD EPYC).", "HSE06 levels in VASP, 4 runs (99 atoms): 120 to 258 s each on 16 vCPUs (AMD EPYC).", "r²SCAN optical spectrum in VASP, 4 runs (99 atoms): 466 to 784 s each on 16 vCPUs (AMD EPYC).", "r²SCAN response to a field in VASP (again, by damped steps, as the Born charges had missed their sum rule) (99 atoms): 2,422 s on 16 vCPUs (AMD EPYC)."]}